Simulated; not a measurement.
{"formula": "BeSeO3·H2O", "space_group": "P2_12_12_1", "property": "band gap", "method": {"name": "HSE06, without phonons or spin–orbit coupling, but for the values that name the coupling", "program": "dft"}, "structure": {"cell": {"a": 5.593, "b": 7.524, "c": 7.819}, "sites": [["Be", "4a", 0.114, 0.2383, 0.2323], ["H", "4a", 0.1325, 0.5918, 0.5588], ["H", "4a", 0.2269, 0.5381, 0.1845], ["Se", "4a", 0.2077, 0.0842, 0.5764], ["O", "4a", 0.091, 0.0874, 0.0836], ["O", "4a", 0.1614, 0.767, 0.2117], ["O", "4a", 0.21, 0.8302, 0.8841], ["O", "4a", 0.2336, 0.4152, 0.142]], "relaxed_in": "r²SCAN", "starting_structure": "a calculated one from the Materials Project"}, "values": {"band_gap_eV": 6.58, "gap_type": "direct", "valence_top_at": "Γ", "conduction_bottom_at": "Γ", "least_direct_gap_eV": 6.58, "band_gap_with_spin_orbit_eV": 6.57}, "ground_state": {"method": "r²SCAN", "program": "dft", "energy_above_hull_meV_per_atom": 0, "band_gap_eV": 5.45, "magnetic_order": "none"}, "notes_on_the_results": {"notes": ["The gap with spin–orbit coupling is HSE06's, less the 0.01 eV that the coupling takes from the gap in r²SCAN on this structure."], "on_the_method": {"known_error": "In our tests on 19 crystals other than halides to which it gave over 6 eV, HSE06 missed the measured gap, mostly an edge of absorption, by 0.65 eV on average, and was usually too narrow."}}, "run_times": {"this_property": ["HSE06 single point with band energies (32 atoms, 16 k-points, bands at 1 k-point): 34 s on 16 vCPUs (AMD EPYC).", "r²SCAN+SOC single point with band energies (32 atoms, 36 k-points, with a search for the band edges over many further k-points): 92 s on 16 vCPUs (AMD EPYC).", "Together these used 34 vCPU-minutes.", "Of these, the runs added for a study of the band edges with spin–orbit coupling (methods run: r²SCAN+SOC) used 25 vCPU-minutes.", "A calculation may also rest on runs that weren't added for it."]}}